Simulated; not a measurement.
{"material": "amorphous SiO₂/largely crystalline HfO₂ with an oxide layer of B", "family": "dipole layers between amorphous silica and largely crystalline hafnia", "design": {"dopant": "B", "codopant": null, "share": 50}, "added_cations_1e14_per_cm2": {"B": 7.26}, "method": "Learned potentials made this structure. NEP89 quenched the two films, and PET-MAD relaxed them, and then, with every mass set to 25 u, melted the middle of the stack at 5000 K, held it at 3200 K for 4.5 ps, cooled it to 1400 K in 9 ps and then to 100 K, and relaxed it. r²SCAN at 500 eV (PAW, Γ point, dipole correction) then relaxed it for up to 12 steps, towards 0.12 eV/Å. Atoms tagged 0 stayed where the potentials put them, and those tagged 2 moved as one body. A threshold shift is the vacuum step of a blank, which is the same stack with a layer of HfO₂, less this stack's.", "check_against_measurements": "This method missed its check: for six elements, differences between mean shifts were 0.32 V off, where 0.25 was allowed and predicting no change gives 0.44. That supports a large change's direction, and not its size. The other quantities are unchecked. No measured shift was compared for B.", "limits": "There is no silicon channel, gate metal or fixed charge, and the layer was put at the interface by hand. The potentials have no explicit long-range electrostatics. PET-MAD's energies favour large dipoles more than r²SCAN's do, so it probably exaggerates differences between layers. The slab's free faces can set its gap.", "note": "This is one small glass. Its step scatters by about 0.8 V from glass to glass, so only the mean of many is a prediction. A state's shares are as the DFT code divides it among the atoms, and another division would give other shares.", "caution": "Some of these results are doubtful; see the notes after them.", "zero_of_the_shifts": "The blank only adds HfO₂ to HfO₂, which should shift nothing, yet its vacuum step lies 0.26 ± 0.05 V from that of the stack with no layer, for an unknown cause. So the zero of these shifts is unsure by about that much, and those from the blank were mostly more negative than the measured ones. This layer's mean shift is negative from the blank and positive from the stack with no layer, so the calculation doesn't show which way it moves a threshold.", "threshold_shift_of_all_cells_V": {"mean": -0.07, "standard_error": 0.08, "cells": 127, "mean_from_the_stack_with_no_layer": 0.189}, "r2SCAN": {"vacuum_step_hafnia_less_silica_eV": -2.47, "slab_gap_eV": 3.399, "highest_filled_state_shares": {"O": 0.95, "Si": 0.02, "Hf": 0.01, "B": 0.02}, "lowest_empty_state_shares": {"O": 0.39, "Si": 0.0, "Hf": 0.61, "B": 0.0}, "threshold_shift_V": 1.923, "largest_force_left_eV_per_angstrom": 0.096, "dopants": {"B": {"effective_coordination_number": 2.96, "oxygen_bond_angstrom": 1.372, "share_of_its_oxygens_on_Si": 0.32, "share_of_its_oxygens_on_Hf": 0.59}}, "Si_O_Si_bridges": 41, "oxygens_on_one_Si": 14, "O_O_bonds": 0}, "structure_from_the_learned_potentials": {"cell_angstrom": [10.5, 10.5, 29.0], "elements": "O O Si Si O O O O O Si O O O Si Si Si O O Si O Si O O Si O Si O Si O O O O O O O Si Si O Si O Si Si Si O O O Si Si O Si O O O O Si O O Si O O O O O O Si O O O O O Si O Hf O O O O Hf Hf Hf O O O O O Hf O Hf O Hf O O O O Hf Hf O O Hf O O O Hf Hf Hf O O O O Hf O O Hf O O Hf Hf O O O O O O O O Hf O Hf O O O O Hf O O O Hf Hf O Hf O O Hf O B O B B O O B O O O B O B O O O B O B O", "tags": "01011100010100111110101100111011011000000010000101000001101110110101001122121222111121212111222212121112122211222112112212211112111212212221121211111111111111111111", "positions_angstrom": [[4.548, 9.423, 6.391], [9.795, 3.411, 9.493], [1.286, 8.733, 9.0], [0.279, 2.191, 9.914], [2.845, 4.128, 12.455], [3.706, 1.842, 11.106], [8.358, 1.677, 8.561], [8.595, 7.397, 7.854], [8.01, 4.345, 7.666], [4.148, 5.368, 10.032], [7.079, 8.586, 5.901], [1.485, 0.411, 12.258], [4.397, 6.359, 8.778], [4.321, 5.8, 7.281], [5.746, 6.499, 12.22], [2.108, 1.705, 17.043], [8.837, 8.406, 10.209], [5.806, 1.648, 18.5], [9.689, 5.606, 11.677], [0.946, 1.65, 8.543], [9.397, 7.199, 9.253], [2.76, 8.645, 8.312], [5.943, 1.445, 9.793], [4.228, 1.91, 15.174], [8.089, 6.135, 5.675], [7.242, 4.876, 6.322], [6.862, 6.908, 11.138], [4.554, 2.329, 9.841], [2.678, 1.894, 18.539], [6.336, 0.711, 5.419], [2.57, 5.044, 9.939], [4.41, 6.252, 11.368], [6.229, 2.314, 7.458], [4.217, 5.592, 14.723], [3.305, 0.842, 14.206], [0.662, 1.818, 6.932], [0.393, 9.435, 6.325], [3.767, 2.085, 8.393], [6.037, 2.273, 5.861], [2.039, 2.406, 6.356], [8.977, 3.139, 8.13], [6.831, 1.205, 8.459], [2.825, 9.97, 15.101], [0.237, 0.528, 6.026], [6.647, 10.227, 7.838], [4.456, 2.57, 5.72], [3.451, 2.866, 6.975], [8.114, 7.872, 11.54], [1.895, 8.942, 5.883], [1.864, 4.558, 11.288], [9.952, 2.892, 6.847], [6.951, 3.549, 5.349], [3.434, 4.455, 7.258], [9.718, 8.455, 5.732], [8.378, 7.651, 6.267], [4.942, 3.945, 9.943], [0.691, 2.913, 13.568], [3.227, 8.516, 6.738], [1.269, 3.014, 10.928], [0.803, 5.689, 11.678], [4.189, 9.108, 15.251], [3.613, 6.975, 6.411], [9.435, 4.225, 12.498], [5.728, 7.75, 13.306], [6.135, 9.835, 6.34], [9.148, 5.828, 10.127], [0.512, 7.299, 9.176], [9.1, 6.926, 12.444], [0.296, 9.447, 7.938], [5.799, 5.492, 6.715], [5.338, 4.52, 14.295], [1.324, 9.468, 10.418], [1.441, 0.154, 22.121], [5.276, 8.908, 21.642], [1.692, 8.924, 14.593], [0.072, 0.158, 23.594], [6.357, 7.49, 16.084], [9.278, 1.904, 23.221], [1.44, 7.154, 22.12], [9.278, 8.902, 23.224], [3.065, 2.623, 16.075], [1.627, 5.145, 18.322], [10.382, 9.296, 18.624], [6.42, 4.414, 15.504], [5.321, 7.157, 23.6], [7.805, 6.962, 17.388], [8.132, 0.154, 23.65], [10.297, 5.503, 19.58], [2.552, 1.904, 21.838], [2.51, 7.129, 18.479], [7.719, 9.063, 17.644], [1.112, 0.255, 19.979], [0.073, 7.157, 23.595], [8.132, 3.655, 23.648], [4.025, 8.903, 23.225], [6.689, 7.154, 22.126], [7.658, 3.124, 17.043], [0.025, 5.41, 21.637], [2.396, 2.133, 12.628], [7.8, 1.904, 21.838], [3.937, 7.185, 19.884], [4.832, 8.865, 17.66], [7.557, 2.517, 18.894], [1.44, 3.654, 22.121], [4.944, 9.055, 19.625], [8.132, 7.153, 23.651], [5.321, 0.156, 23.599], [7.801, 5.405, 21.837], [1.179, 6.924, 20.008], [4.346, 1.99, 19.684], [7.803, 8.904, 21.838], [5.321, 3.656, 23.6], [4.024, 5.404, 23.226], [4.231, 6.123, 17.66], [1.354, 3.653, 20.009], [4.025, 1.903, 23.227], [4.404, 7.108, 15.927], [9.026, 6.94, 19.081], [0.026, 8.909, 21.638], [5.274, 5.409, 21.643], [6.49, 7.228, 19.789], [0.072, 3.656, 23.593], [2.88, 3.655, 23.648], [2.244, 9.065, 18.725], [6.769, 5.211, 17.748], [0.199, 1.971, 19.302], [9.349, 3.645, 19.348], [6.69, 0.153, 22.127], [3.977, 0.154, 20.118], [3.634, 4.159, 19.441], [6.362, 3.766, 20.006], [2.88, 0.154, 23.649], [6.053, 9.728, 16.322], [0.025, 1.909, 21.636], [2.554, 8.905, 21.834], [8.898, 0.967, 19.22], [9.277, 5.404, 23.223], [6.689, 3.655, 22.126], [5.274, 1.91, 21.642], [5.299, 5.618, 19.407], [6.742, 10.154, 20.001], [2.879, 7.154, 23.648], [8.554, 9.333, 19.431], [2.553, 5.405, 21.836], [1.094, 9.658, 19.099], [10.124, 4.71, 14.719], [10.098, 5.933, 15.27], [6.947, 4.215, 16.724], [6.095, 5.106, 12.998], [7.542, 9.083, 12.42], [1.441, 7.752, 15.291], [9.19, 6.224, 16.273], [0.455, 6.941, 14.886], [6.732, 9.592, 14.505], [0.86, 0.037, 11.14], [4.753, 2.995, 14.1], [6.647, 8.82, 13.42], [0.552, 2.044, 17.338], [10.32, 0.846, 10.667], [5.308, 1.059, 15.957], [10.295, 3.902, 13.591], [2.257, 0.198, 16.433], [2.301, 4.286, 19.177], [2.294, 7.398, 16.347]]}, "structure_after_r2SCAN": {"cell_angstrom": [10.5, 10.5, 29.0], "elements": "O O Si Si O O O O O Si O O O Si Si Si O O Si O Si O O Si O Si O Si O O O O O O O Si Si O Si O Si Si Si O O O Si Si O Si O O O O Si O O Si O O O O O O Si O O O O O Si O Hf O O O O Hf Hf Hf O O O O O Hf O Hf O Hf O O O O Hf Hf O O Hf O O O Hf Hf Hf O O O O Hf O O Hf O O Hf Hf O O O O O O O O Hf O Hf O O O O Hf O O O Hf Hf O Hf O O Hf O B O B B O O B O O O B O B O O O B O B O", "tags": "01011100010100111110101100111011011000000010000101000001101110110101001122121222111121212111222212121112122211222112112212211112111212212221121211111111111111111111", "positions_angstrom": [[4.548, 9.423, 6.391], [9.803, 3.399, 9.496], [1.286, 8.733, 9.0], [0.29, 2.185, 9.919], [2.868, 4.136, 12.448], [3.734, 1.861, 11.145], [8.358, 1.677, 8.561], [8.595, 7.397, 7.854], [8.01, 4.345, 7.666], [4.146, 5.349, 10.012], [7.079, 8.586, 5.901], [1.527, 0.425, 12.25], [4.397, 6.359, 8.778], [4.321, 5.8, 7.281], [5.61, 6.384, 12.357], [1.708, 1.568, 17.312], [8.699, 8.305, 10.294], [5.314, 1.584, 18.782], [9.726, 5.573, 11.669], [0.946, 1.65, 8.543], [9.376, 7.195, 9.277], [2.76, 8.645, 8.312], [5.943, 1.44, 9.793], [3.842, 1.804, 15.442], [8.089, 6.135, 5.675], [7.242, 4.876, 6.322], [6.88, 6.658, 11.41], [4.555, 2.324, 9.843], [2.176, 1.788, 18.846], [6.336, 0.711, 5.419], [2.573, 4.997, 9.907], [4.369, 6.225, 11.359], [6.229, 2.314, 7.458], [3.794, 5.53, 14.949], [2.955, 0.744, 14.47], [0.662, 1.818, 6.932], [0.393, 9.435, 6.325], [3.767, 2.085, 8.393], [6.037, 2.273, 5.861], [2.039, 2.406, 6.356], [8.977, 3.139, 8.13], [6.831, 1.205, 8.459], [2.478, 9.879, 15.338], [0.237, 0.528, 6.026], [6.647, 10.227, 7.838], [4.456, 2.57, 5.72], [3.451, 2.866, 6.975], [8.071, 7.743, 11.678], [1.895, 8.942, 5.883], [1.884, 4.533, 11.27], [9.952, 2.892, 6.847], [6.951, 3.549, 5.349], [3.434, 4.455, 7.258], [9.718, 8.455, 5.732], [8.378, 7.651, 6.267], [4.955, 3.938, 9.939], [0.72, 2.938, 13.619], [3.227, 8.516, 6.738], [1.283, 2.989, 10.952], [0.833, 5.667, 11.665], [3.831, 8.986, 15.492], [3.613, 6.975, 6.411], [9.461, 4.192, 12.485], [5.534, 7.668, 13.38], [6.135, 9.835, 6.34], [9.165, 5.802, 10.134], [0.512, 7.299, 9.176], [9.186, 6.877, 12.492], [0.296, 9.447, 7.938], [5.799, 5.492, 6.715], [4.892, 4.446, 14.492], [1.328, 9.461, 10.424], [0.954, 0.051, 22.409], [4.789, 8.805, 21.93], [1.34, 8.842, 14.83], [-0.415, 0.055, 23.882], [5.943, 7.374, 16.251], [8.791, 1.801, 23.51], [0.953, 7.051, 22.408], [8.791, 8.799, 23.512], [2.724, 2.492, 16.412], [1.176, 5.017, 18.594], [9.952, 9.127, 18.943], [5.918, 4.264, 15.751], [4.834, 7.054, 23.888], [7.484, 6.821, 17.433], [7.646, 0.051, 23.938], [9.831, 5.358, 19.85], [2.066, 1.801, 22.126], [2.042, 6.997, 18.754], [7.351, 8.922, 17.795], [0.647, 0.137, 20.264], [-0.414, 7.054, 23.883], [7.645, 3.552, 23.936], [3.538, 8.8, 23.513], [6.202, 7.051, 22.414], [7.171, 3.026, 17.33], [-0.462, 5.307, 21.925], [2.424, 2.143, 12.68], [7.314, 1.801, 22.126], [3.471, 7.072, 20.145], [4.52, 8.791, 17.923], [7.09, 2.394, 19.166], [0.953, 3.551, 22.409], [4.454, 8.95, 19.889], [7.645, 7.05, 23.939], [4.834, 0.053, 23.887], [7.314, 5.302, 22.125], [0.695, 6.794, 20.278], [3.867, 1.901, 19.977], [7.316, 8.8, 22.126], [4.834, 3.553, 23.888], [3.538, 5.301, 23.514], [3.799, 6.018, 17.944], [0.888, 3.546, 20.292], [3.538, 1.8, 23.515], [3.992, 6.984, 16.219], [8.566, 6.723, 19.191], [-0.461, 8.806, 21.926], [4.788, 5.306, 21.931], [6.026, 7.113, 20.177], [-0.415, 3.552, 23.881], [2.393, 3.552, 23.936], [1.818, 8.937, 19.04], [6.358, 5.169, 17.94], [-0.225, 1.846, 19.527], [8.908, 3.492, 19.599], [6.203, 0.05, 22.415], [3.521, 0.066, 20.401], [3.174, 4.061, 19.749], [5.936, 3.684, 20.279], [2.394, 0.051, 23.937], [5.694, 9.596, 16.454], [-0.462, 1.806, 21.924], [2.067, 8.802, 22.122], [8.453, 0.834, 19.422], [8.79, 5.301, 23.511], [6.202, 3.552, 22.414], [4.787, 1.806, 21.93], [4.879, 5.536, 19.689], [6.284, 10.046, 20.249], [2.392, 7.051, 23.936], [8.062, 9.245, 19.603], [2.066, 5.302, 22.124], [0.656, 9.524, 19.407], [9.908, 4.572, 14.782], [9.803, 5.783, 15.342], [6.472, 4.118, 16.969], [5.731, 5.01, 13.242], [7.475, 8.898, 12.633], [1.086, 7.663, 15.508], [8.814, 6.052, 16.284], [0.153, 6.823, 15.051], [6.453, 9.468, 14.658], [0.885, 0.039, 11.142], [4.258, 2.911, 14.317], [6.477, 8.689, 13.556], [0.129, 1.869, 17.558], [10.337, 0.842, 10.677], [4.984, 0.961, 16.151], [10.249, 3.857, 13.619], [1.929, 0.069, 16.706], [1.845, 4.178, 19.472], [1.883, 7.327, 16.616]]}, "notes_on_the_results": {"known_limit": "The melt's height was fixed by an assumed volume for each oxide, mostly near its crystal's, so the added thickness largely repeats that input, and says little about which volumes suit a glass. Also, the blank's own HfO₂ opens about two Si–O–Si bridges a cell, and leaves about four more oxygens on one Si, so a gain in bridges against the blank needn't mean that a layer makes any. "}, "run_times": ["melt and quench of 2 cells with the learned potential PET-MAD, 64 runs (164 atoms): 2,351 to 4,803 s each on 4 vCPUs (AMD EPYC, Intel Xeon).", "r²SCAN relaxation, 128 runs (164 atoms): 96 to 655 s each on 16 vCPUs (AMD EPYC, Intel Xeon).", "HSE06 single point, 4 runs (164 atoms): 414 to 902 s each on 16 vCPUs (AMD EPYC, Intel Xeon)."]}